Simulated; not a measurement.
{"formula": "C10H16BrCuN4S2", "space_group": "C2/c", "property": "electric field gradients and quadrupole couplings", "method": {"name": "r²SCAN+rVV10", "program": "dft", "known_error": "In our tests on 74 crystals, 83 quadrupole couplings of various elements lay typically 10% from the measured ones, and within 25% four times in five, though small ones can be far off."}, "notes": ["The gradients are for atoms at rest. Vzz is the tensor's principal value of largest size. A coupling is the size of eQVzz/h, for the isotope's tabulated quadrupole moment Q (Stone, IAEA, INDC(NDS)-0833, 2021). A site's number counts its element's sites in the structure's order.", "Our tests had no ²H, and no ¹⁴N in a molecule. Where water or a CH₃, NH₃ or NH₄ group turns, a measured coupling is an average, and can be far smaller.", "The remaining notes are on the crystal's structure and ground state.", "r²SCAN binds monovalent Cu in halides too weakly against divalent Cu and the metal, by 0.3 to 0.5 eV for each Cu atom in our tests against measurement. So it makes the real CuCl, CuBr and CuI unstable, and halides with less Cu too stable.", "r²SCAN+rVV10 puts Cu's and Ag's filled d levels too high, so such a compound's gap is typically 0.6 to 1.1 eV too narrow, and can close."], "values": {"sites": {"N1": {"Vzz_1e21_V_per_m2": -5.74, "asymmetry": 0.06, "isotope": "14N", "quadrupole_coupling_size_MHz": 2.84, "highest_NQR_line_MHz": 2.17}, "N2": {"Vzz_1e21_V_per_m2": -5.55, "asymmetry": 0.06, "isotope": "14N", "quadrupole_coupling_size_MHz": 2.74, "highest_NQR_line_MHz": 2.1}, "H1": {"Vzz_1e21_V_per_m2": 2.67, "asymmetry": 0.07, "isotope": "2H", "quadrupole_coupling_size_MHz": 0.185, "highest_NQR_line_MHz": 0.142}, "H2": {"Vzz_1e21_V_per_m2": 2.69, "asymmetry": 0.09, "isotope": "2H", "quadrupole_coupling_size_MHz": 0.186, "highest_NQR_line_MHz": 0.143}, "H3": {"Vzz_1e21_V_per_m2": 2.78, "asymmetry": 0.1, "isotope": "2H", "quadrupole_coupling_size_MHz": 0.192, "highest_NQR_line_MHz": 0.149}, "H4": {"Vzz_1e21_V_per_m2": 2.76, "asymmetry": 0.11, "isotope": "2H", "quadrupole_coupling_size_MHz": 0.19, "highest_NQR_line_MHz": 0.148}, "H5": {"Vzz_1e21_V_per_m2": 2.78, "asymmetry": 0.08, "isotope": "2H", "quadrupole_coupling_size_MHz": 0.192, "highest_NQR_line_MHz": 0.148}, "H6": {"Vzz_1e21_V_per_m2": 2.63, "asymmetry": 0.09, "isotope": "2H", "quadrupole_coupling_size_MHz": 0.182, "highest_NQR_line_MHz": 0.14}, "H7": {"Vzz_1e21_V_per_m2": 2.82, "asymmetry": 0.11, "isotope": "2H", "quadrupole_coupling_size_MHz": 0.195, "highest_NQR_line_MHz": 0.152}, "H8": {"Vzz_1e21_V_per_m2": 2.67, "asymmetry": 0.08, "isotope": "2H", "quadrupole_coupling_size_MHz": 0.185, "highest_NQR_line_MHz": 0.142}, "Cu": {"Vzz_1e21_V_per_m2": 7.92, "asymmetry": 0.53, "Vzz_axis": "at 89° to its shortest bond (to S)", "isotope": "63Cu", "quadrupole_coupling_size_MHz": 42.1, "highest_NQR_line_MHz": 22.0}, "C1": {"Vzz_1e21_V_per_m2": 3.71, "asymmetry": 0.12}, "C2": {"Vzz_1e21_V_per_m2": -0.85, "asymmetry": 0.63}, "C3": {"Vzz_1e21_V_per_m2": -2.61, "asymmetry": 0.51}, "C4": {"Vzz_1e21_V_per_m2": 3.88, "asymmetry": 0.07}, "C5": {"Vzz_1e21_V_per_m2": -2.4, "asymmetry": 0.62}, "S": {"Vzz_1e21_V_per_m2": 22.0, "asymmetry": 0.52, "isotope": "33S", "quadrupole_coupling_size_MHz": 37.0, "highest_NQR_line_MHz": 19.3}, "Br": {"Vzz_1e21_V_per_m2": 16.6, "asymmetry": 0.23, "isotope": "79Br", "quadrupole_coupling_size_MHz": 124, "highest_NQR_line_MHz": 62.6}}}, "structure": {"cell": {"a": 10.157, "b": 9.553, "c": 15.527, "beta": 101.83}, "sites": [["N", "8f", 0.0696, 0.1869, 0.0023], ["N", "8f", 0.2282, 0.1425, 0.1152], ["H", "8f", 0.0248, 0.3611, 0.5662], ["H", "8f", 0.0674, 0.1934, 0.6159], ["H", "8f", 0.1052, 0.4263, 0.7962], ["H", "8f", 0.1182, 0.0299, 0.9147], ["H", "8f", 0.1323, 0.2465, 0.5229], ["H", "8f", 0.1422, 0.2435, 0.788], ["H", "8f", 0.178, 0.4723, 0.4392], ["H", "8f", 0.2414, 0.3736, 0.7481], ["Cu", "4e", 0, 0.2583, 0.25], ["C", "8f", 0.0457, 0.2515, 0.5543], ["C", "8f", 0.1219, 0.2277, 0.086], ["C", "8f", 0.143, 0.0765, 0.9794], ["C", "8f", 0.1844, 0.3488, 0.7985], ["C", "8f", 0.242, 0.0487, 0.0503], ["S", "8f", 0.0677, 0.3629, 0.1416], ["Br", "4e", 0, 1.0079, 0.25]], "relaxed_in": "r²SCAN+rVV10", "starting_structure": "a measured one from the Crystallography Open Database"}, "ground_state": {"method": "r²SCAN+rVV10", "program": "dft", "energy_above_hull_meV_per_atom": 185, "magnetic_order": "none"}, "notes_on_the_results": {"notes": ["By Löwdin's projections, Cu's d orbitals hold 9.81 electrons, and dxy + dx²−y² − (dxz + dyz)/2 − dz² is −0.07, with z along the axis of Vzz. These counts move charge from anions to cations, so they compare only between sites with like neighbours, and to about 0.03 electron. A positive imbalance makes Vzz more positive, but uneven p orbitals, which aren't counted, often outweigh it."]}, "run_times": {"this_property": ["r²SCAN+rVV10 single point with electric field gradients (68 atoms, 48 k-points): 34 s on 16 vCPUs (Intel Xeon).", "r²SCAN+rVV10 single point (68 atoms, 48 k-points): 67 s on 16 vCPUs (Intel Xeon).", "Together these used 27 vCPU-minutes."]}}